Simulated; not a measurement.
{"formula": "C11H12N2O3S", "space_group": "P-1", "property": "spin–orbit splittings at the band edges", "method": {"name": "r²SCAN with spin–orbit coupling", "program": "dft", "known_error": "In our tests on 11 semiconductors with no atom heavier than tellurium, r²SCAN's split-off energies were typically 5% under the measured ones (in Carrier and Wei, arXiv:cond-mat/0403409), while its gaps are usually too narrow, and its spin splittings have had only one test against measurement (Sakano et al., arXiv:1205.3005)."}, "notes": ["The bands, and so the gap, were made self-consistent with spin–orbit coupling, with no atom moved.", "The crystal has an inversion, which with time reversal keeps every level twofold, so no band's spins are split.", "Coordinates of k are in the reciprocal axes of the conventional cell.", "The remaining notes are on the crystal's structure and ground state.", "In a crystal of molecules, the gap in r²SCAN+rVV10 was typically 35 to 45% narrower than by G₀W₀ in our tests."], "values": {"r²SCAN_gap_without_the_coupling_eV": 2.85, "r²SCAN_gap_with_the_coupling_eV": 2.85, "valence_top_at": "near k = (0.08, 0.17, −0.08)", "conduction_bottom_at": "near k = (0.33, −0.08, 0)", "valence_spin_splitting_meV": 0, "valence_spin_splitting_coefficient_α_eV_Å": 0, "conduction_spin_splitting_meV": 0, "conduction_spin_splitting_coefficient_α_eV_Å": 0}, "structure": {"cell": {"a": 6.784, "b": 8.139, "c": 10.279, "alpha": 101, "beta": 101.89, "gamma": 100.49}, "sites": [["C", "2i", -0.0092, 0.3732, 0.1342], ["C", "2i", 0.0625, 0.0724, 0.8288], ["C", "2i", 0.1627, 0.565, 0.3498], ["C", "2i", 0.1884, 0.4306, 0.4122], ["C", "2i", 0.2023, 0.8837, 0.3666], ["C", "2i", 0.2377, 0.7353, 0.4273], ["C", "2i", 0.2592, 0.8897, 0.2296], ["C", "2i", 0.2872, 0.4635, 0.5507], ["C", "2i", 0.335, 0.7665, 0.5651], ["C", "2i", 0.361, 0.6318, 0.6277], ["C", "2i", 0.4696, 0.5431, 0.8329], ["H", "2i", 0.0802, 0.6169, 0.9681], ["H", "2i", 0.1254, 0.6996, 0.826], ["H", "2i", 0.1172, 0.3074, 0.1304], ["H", "2i", 0.1324, 0.2983, 0.3543], ["H", "2i", 0.213, 0.0183, 0.9995], ["H", "2i", 0.2951, 1.003, 0.439], ["H", "2i", 0.3083, 0.3567, 0.5961], ["H", "2i", 0.3141, 0.468, 0.8239], ["H", "2i", 0.3637, 0.0603, 0.8795], ["H", "2i", 0.3884, 0.8974, 0.6266], ["H", "2i", 0.4396, 0.5436, 0.2067], ["H", "2i", 0.4563, 0.3934, 0.0604], ["O", "2i", 0.0663, 0.545, 0.2157], ["O", "2i", 0.4285, 0.8692, 0.2141], ["O", "2i", 0.4606, 0.6783, 0.7635], ["N", "2i", 0.1142, 0.9272, 0.1348], ["N", "2i", 0.2294, 0.0531, 0.9102], ["S", "2i", 0.0666, 0.0984, 0.6642]], "relaxed_in": "r²SCAN+rVV10", "starting_structure": "a measured one from the Crystallography Open Database"}, "ground_state": {"method": "r²SCAN+rVV10", "program": "dft", "energy_above_hull_meV_per_atom": 222, "magnetic_order": "none"}, "notes_on_the_results": {"notes": ["Without the coupling, neither edge is a threefold level that lies clear of the other bands, so no split-off energy is given.", "The remaining notes are on the crystal's structure and ground state.", "Its volume ends 5% smaller than in the measured structure from which it began. The calculation leaves out thermal and zero-point expansion."]}, "run_times": {"this_property": ["r²SCAN single point, 2 runs (58 atoms): 7 s (24 k-points) and 16 s (84 k-points) on 16 vCPUs (AMD EPYC).", "r²SCAN single point with band energies, 2 runs (58 atoms, 24 k-points): 18 s (bands at 31 k-points) and 22 s (bands at 85 k-points) on 16 vCPUs (AMD EPYC).", "r²SCAN+SOC single point with band energies (58 atoms, 24 k-points, with a search for the band edges over many further k-points): 29 s on 16 vCPUs (AMD EPYC).", "Together these used 25 vCPU-minutes."]}}